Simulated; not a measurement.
{"formula": "TeF4", "space_group": "P2_12_12_1", "property": "band gap", "method": {"name": "HSE06, without phonons or spin–orbit coupling, but for the values that name the coupling", "program": "dft", "known_error": "In our tests on ten ionic halides to which it gave 4 to 6 eV, HSE06 was 1.1 to 2.6 eV narrower than the measured band gap."}, "notes": ["HSE06's band edges were sought on its k-mesh, at points where the ground state's bands lie at or near their edges, and where its own levels pointed to a narrower gap. So a place that symmetry doesn't fix is usually taken from those bands, and is only rough.", "The change that spin–orbit coupling makes to the gap is from HSE06 made self-consistent with it.", "Coordinates of k are in the reciprocal axes of the conventional cell."], "caution": "The crystal's structure or ground state is in some doubt; see the notes after the results.", "values": {"band_gap_eV": 5.88, "gap_type": "direct", "valence_top_at": "near k = (0.47, 0, 0)", "conduction_bottom_at": "near k = (0.47, 0, 0)", "least_direct_gap_eV": 5.88, "band_gap_with_spin_orbit_eV": 5.7, "least_direct_gap_with_spin_orbit_eV": 5.7}, "structure": {"cell": {"a": 4.894, "b": 6.445, "c": 8.972}, "sites": [["Te", "4a", 0.1484, -0.0064, 0.3707], ["F", "4a", 0.1215, 0.678, 0.252], ["F", "4a", 0.0098, 0.1161, 0.9389], ["F", "4a", 0.1642, 0.974, 0.6911], ["F", "4a", 0.2112, 0.7451, 0.9259]], "relaxed_in": "r²SCAN+rVV10", "starting_structure": "a measured one from the Crystallography Open Database"}, "ground_state": {"method": "r²SCAN+rVV10", "program": "dft", "energy_above_hull_meV_per_atom": 0, "band_gap_eV": 4.96, "band_gap_with_spin_orbit_eV": 4.8, "magnetic_order": "none"}, "notes_on_the_results": {"notes": ["The remaining notes are on the crystal's structure and ground state.", "Its volume ends 12% smaller and its cell's a ends 9% shorter than in the measured structure from which it began. The calculation leaves out thermal and zero-point expansion."]}, "run_times": {"this_property": ["HSE06 single point with band energies, 2 runs (20 atoms, bands at 3 k-points): 40 s (24 k-points) and 63 s (18 k-points) on 16 vCPUs (AMD EPYC).", "HSE06+SOC single point with band energies (20 atoms, 18 k-points, bands at 3 k-points): 5.7 min on 32 vCPUs (AMD EPYC).", "Together these used 3.5 vCPU-hours."]}}